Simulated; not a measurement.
{"formula": "Mg3Ga7", "space_group": "C2/m", "property": "electric field gradients and quadrupole couplings", "method": {"name": "r²SCAN", "program": "dft", "known_error": "In our tests on 74 crystals, 83 quadrupole couplings of various elements lay typically 10% from the measured ones, and within 25% four times in five, though small ones can be far off."}, "notes": ["The gradients are for atoms at rest. Vzz is the tensor's principal value of largest size. A coupling is the size of eQVzz/h, for the isotope's tabulated quadrupole moment Q (Stone, IAEA, INDC(NDS)-0833, 2021). A site's number counts its element's sites in the structure's order."], "caution": "Some of these results are doubtful; see the notes after them.", "structure": {"cell": {"a": 15.066, "b": 4.15, "c": 5.847, "beta": 100.43}, "sites": [["Mg", "2a", 0, 0, 0], ["Mg", "4i", 0.1931, 0, 0.6063], ["Ga", "2c", 0, 0, 0.5], ["Ga", "4i", 0.2028, 0, 0.1056], ["Ga", "4i", 0.3966, 0, 0.7037], ["Ga", "4i", 0.4044, 0, 0.2]], "relaxed_in": "r²SCAN", "starting_structure": "a calculated one from the Alexandria database"}, "values": {"sites": {"Mg1": {"Vzz_1e21_V_per_m2": 0.17, "asymmetry": 0.33, "isotope": "25Mg", "quadrupole_coupling_size_MHz": 0.834, "highest_NQR_line_MHz": 0.245}, "Mg2": {"Vzz_1e21_V_per_m2": 0.12, "asymmetry": 0.29, "isotope": "25Mg", "quadrupole_coupling_size_MHz": 0.571, "highest_NQR_line_MHz": 0.168}, "Ga1": {"Vzz_1e21_V_per_m2": 3.18, "asymmetry": 0.43, "Vzz_axis": "along b", "isotope": "69Ga", "quadrupole_coupling_size_MHz": 13.2, "highest_NQR_line_MHz": 6.78}, "Ga2": {"Vzz_1e21_V_per_m2": -2.66, "asymmetry": 0.16, "Vzz_axis": "towards a neighbouring Mg", "isotope": "69Ga", "quadrupole_coupling_size_MHz": 11.0, "highest_NQR_line_MHz": 5.51}, "Ga3": {"Vzz_1e21_V_per_m2": 2.56, "asymmetry": 0.43, "Vzz_axis": "at 34° to its shortest bond (to Ga)", "isotope": "69Ga", "quadrupole_coupling_size_MHz": 10.6, "highest_NQR_line_MHz": 5.46}, "Ga4": {"Vzz_1e21_V_per_m2": 3.05, "asymmetry": 0.14, "Vzz_axis": "at 51° to its shortest bond (to Ga)", "isotope": "69Ga", "quadrupole_coupling_size_MHz": 12.6, "highest_NQR_line_MHz": 6.32}}}, "ground_state": {"method": "r²SCAN", "program": "dft", "energy_above_hull_meV_per_atom": 87, "magnetic_order": "none"}, "notes_on_the_results": {"notes": ["By Löwdin's projections, Ga1's p orbital along the axis of Vzz holds 0.62 electrons, and the two across it 0.81 each on average; Ga2's p orbital along the axis of Vzz holds 0.90 electrons, and the two across it 0.72 each on average; Ga4's p orbital along the axis of Vzz holds 0.61 electrons, and the two across it 0.79 each on average. These counts move charge from anions to cations, so they compare only between sites with like neighbours, and to about 0.03 electron. In our tests an imbalance of under 0.2 electron followed the gradient poorly.", "At Mg1 and Mg2, a coarser mesh of k-points may change the gradient by up to a quarter, or by 0.04 × 10²¹ V/m² where it is small."]}, "run_times": {"this_property": ["r²SCAN single point with electric field gradients, 2 runs (10 atoms): 21 s (1,200 k-points) and 40 s (2,400 k-points) on 16 vCPUs (AMD EPYC).", "r²SCAN single point (10 atoms, 576 k-points): 16 s on 16 vCPUs (AMD EPYC).", "Together these used 21 vCPU-minutes."]}}